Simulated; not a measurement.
{"formula": "Mg3Pd4Ga7", "space_group": "C2/m", "property": "optical response and colour of a metal", "method": {"name": "r²SCAN", "program": "dft", "known_error": "In our tests on 21 metals, its reflectance near 633 nm missed the measured one by 4 percentage points in the median, but by 19 to 28 in copper, TiN and AuAl₂, and in an earlier test by 38 in VN."}, "notes": ["The spectrum is that of independent particles, without local fields or spin–orbit coupling. The free electrons' damping isn't calculated, but taken as 0.1 eV. The transitions between bands are smeared by 0.1 eV, and their lifetimes, which would smooth peaks and dips, are left out.", "A reflectance is a flat surface's at normal incidence, and the colour is that of its mirror reflection in daylight. They and ε are means over polarisations. The film is free-standing and has that mean ε, and the sunlight is AM1.5G. The sphere is far smaller than the wavelength, and a value for a range is a mean over photon energy.", "The lowest plasmon is taken as the first energy at which ε₁ rises through zero with an ε₂ under 2, or under 5 if that zero is sharp. The strongest peak of energy loss can lie far higher. Over 8 eV ε₁ often grazes zero, so the plasmon can be many eV wide, and another zero could have counted. Its energy hasn't been tested against measurement."], "caution": "The crystal's structure or ground state is in some doubt; see the notes after the results.", "values": {"unscreened_plasma_energy_of_free_electrons_eV": 4.99, "least_unscreened_plasma_energy_over_polarisations_eV": 4.18, "polarisation_of_plasmon_and_onset": "in the direction in which the crystal conducts best", "lowest_plasmon_eV": 14.02, "interband_onset_eV": null, "reflectance_percent": {"450 nm": 57, "550 nm": 60, "633 nm": 59, "650 nm": 59}, "permittivity_at_633_nm": {"ε1": -3.9, "ε2": 22}, "interband_ε2": {"0.5 eV": 66, "0.75 eV": 41, "1 eV": 31, "1.25 eV": 27, "1.5 eV": 23, "2 eV": 21, "3 eV": 14, "5 eV": 6.3}, "plasmonic_quality_−ε1/ε2_at_633_nm": 0.18, "colour_CIELAB": {"L*": 82, "a*": -1, "b*": 1, "C*": 2}, "sunlight_absorbed_by_an_opaque_piece_percent": 36, "daylight_through_a_10_nm_film_percent": 21, "width_of_hyperbolic_range_eV": 0.0, "absorption_of_a_small_sphere_in_water_um2_per_um3": {"400 to 700 nm": 15, "700 to 1350 nm": 5.1}, "mean_interband_ε2_from_800_to_2500_nm": 35}, "structure": {"cell": {"a": 12.873, "b": 4.376, "c": 10.089, "beta": 122.6}, "sites": [["Mg", "2a", 0, 0, 0], ["Mg", "4i", 0.3554, 0, 0.2929], ["Pd", "4i", 0.0795, 0, 0.8093], ["Pd", "4i", 0.2374, 0, 0.6718], ["Ga", "2c", 0, 0, 0.5], ["Ga", "4i", 0.1726, 0, 0.385], ["Ga", "4i", 0.3151, 0, 0.9666], ["Ga", "4i", 0.4627, 0, 0.7931]], "relaxed_in": "r²SCAN", "starting_structure": "a calculated one from the Alexandria database"}, "ground_state": {"method": "r²SCAN", "program": "dft", "energy_above_hull_meV_per_atom": 55, "magnetic_order": "none"}, "notes_on_the_results": {"notes": ["The free electrons' plasma energy is 4.99 eV (5.6 along b, 5.1 at 51° from a and 4.2 at 19° from c). The plasmon is given for light polarised in the direction in which the crystal conducts best. With the transitions between bands, the lowest plasmon lies at 14.02 eV, where that polarisation's ε₁ rises through zero and ε₂, with the free electrons' part, is 0.75.", "For light polarised in the direction in which the crystal conducts best, the ε₂ of the transitions between bands is already over 1 at 0.3 eV, the lowest energy that is looked at, so no onset is given. A clear window, in which it stays under 1 just above the plasmon, is looked for only where the plasmon lies under 5 eV.", "The absorption of a small sphere of it in water has no strong, clear peak between 0.5 and 5 eV, but rises to 83 μm² per μm³ by 5 eV. The sphere's plasmon needs ε₁ near −3.5 and a small ε₂.", "The remaining notes are on the crystal's structure and ground state.", "The crystal's relaxation moved far from the starting structure."]}, "run_times": {"this_property": ["r²SCAN single point with independent-particle optics (14 atoms, 288 k-points, 190 bands, k·p interpolation between the k-points): 63 s on 16 vCPUs (AMD EPYC)."]}}